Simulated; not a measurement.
{"formula": "NbWMo4", "space_group": "C2/m", "property": "electric field gradients and quadrupole couplings", "method": {"name": "r²SCAN", "program": "our DFT code", "known_error": "In our tests on 74 crystals, 83 quadrupole couplings of various elements lay typically 10% from the measured ones, and within 25% four times in five, though small ones can be far off."}, "notes": ["The gradients are for atoms at rest. Vzz is the tensor's principal value of largest size. A coupling is the size of eQVzz/h, for the isotope's tabulated quadrupole moment Q (Stone, IAEA, INDC(NDS)-0833, 2021). A site's number counts its element's sites in the structure's order.", "Spin–orbit coupling is left out, which can move the gradients at and beside W. In our tests it moved some heavy elements' by next to nothing, and Bi's in Bi₂Se₃ by over half.", "We haven't compared a gradient at W with measurement, so the known error doesn't cover it."], "caution": "Some of these results are doubtful; see the notes after them.", "structure": {"cell": {"a": 10.045, "b": 3.175, "c": 6.354, "beta": 108.42}, "sites": [["Nb", "2a", 0, 0, 0], ["W", "2c", 0, 0, 0.5], ["Mo", "4i", 0.3304, 0, 0.6628], ["Mo", "4i", 0.3328, 0, 0.1689]], "relaxed_in": "r²SCAN", "starting_structure": "a calculated one from the Alexandria database"}, "values": {"sites": {"Nb": {"Vzz_1e21_V_per_m2": 1.04, "asymmetry": 0.51, "Vzz_axis": "at 61° to its shortest bond (to Mo)", "isotope": "93Nb", "quadrupole_coupling_size_MHz": 8.04, "highest_NQR_line_MHz": 1.31}, "W": {"Vzz_1e21_V_per_m2": -4.17, "asymmetry": 0.4}, "Mo1": {"Vzz_1e21_V_per_m2": -1.48, "asymmetry": 0.97, "isotope": "95Mo", "quadrupole_coupling_size_MHz": 0.788, "highest_NQR_line_MHz": 0.209}, "Mo2": {"Vzz_1e21_V_per_m2": 1.68, "asymmetry": 0.74, "isotope": "95Mo", "quadrupole_coupling_size_MHz": 0.896, "highest_NQR_line_MHz": 0.247}}}, "ground_state": {"method": "r²SCAN", "program": "our DFT code", "energy_above_hull_meV_per_atom": 4, "magnetic_order": "none"}, "repeats": [{"of": "a calculation of field gradients", "report": ["Electric field gradients at Nb, by VASP in r²SCAN, for the crystal at rest. Vzz is the tensor's principal value of largest size, in 10²¹ V/m², and η its asymmetry. C_Q is the size of eQVzz/h, for ⁹³Nb, which has spin 9/2 and Q = −320 mb. Every atom is held where it was in our DFT code's calculation of the field gradients.", "Nb: Vzz = +1.05 at 60° to its shortest bond (to Mo) and η = 0.44, so ⁹³Nb has C_Q = 8.09 MHz and its highest NQR line at 1.33 MHz.", "Vzz at other sites: W −4.01, Mo1 −1.60 (with η = 0.97, so of unsure sign), Mo2 +1.80.", "Spin–orbit coupling is left out, which can move the gradients at and beside W.", "In our tests in r²SCAN, gradients of over 10²¹ V/m² differed between the two codes by 2.5% in the median, and by 14% or more at one site in ten.", "The number of sites follows from the structure, which the repeat holds, so it isn't checked."]}], "notes_on_the_results": {"notes": ["By Löwdin's projections, Nb's d orbitals hold 4.27 electrons, and dxy + dx²−y² − (dxz + dyz)/2 − dz² is +0.02, with z along the axis of Vzz. These counts move charge from anions to cations, so they compare only between sites with like neighbours, and to about 0.03 electron. A positive imbalance makes Vzz more positive, but uneven p orbitals, which aren't counted, often outweigh it.", "At W, Mo1 and Mo2, a coarser mesh of k-points may change the gradient by up to a quarter, or by 0.04 × 10²¹ V/m² where it is small.", "Where the asymmetry is near 1, Vzz's sign and axis say little."]}, "run_times": {"this_property": ["Our DFT code, r²SCAN single point with electric field gradients, 2 runs (6 atoms): 13 s (1,920 k-points) and 24 s (3,888 k-points) on 16 vCPUs (AMD EPYC).", "Our DFT code, r²SCAN single point (6 atoms, 972 k-points): 37 s on 4 vCPUs (AMD EPYC).", "Together these used 12 vCPU-minutes."]}}